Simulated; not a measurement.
{"formula": "TmNi2B2C", "space_group": "I4/mmm", "property": "relaxed structure and ground state", "method": {"name": "rev-vdW-DF2", "program": "VASP 6.6.1", "in_general": "The crystal is relaxed with density functional theory in VASP, a plane-wave PAW code, using rev-vdW-DF2, a nonlocal van der Waals functional, with spin. DFT starts from a learned potential's guess (PET-MAD or PET-OMat) where that lies near the starting structure, and from the starting structure too where the guess goes far. A few collinear magnetic orders are tried wherever a moment survives, and the relaxation keeps the starting symmetry unless such an order lowers it. All this is at 0 K, for perfectly ordered crystals, without zero-point energy, spin–orbit coupling or a Hubbard U. VASP gives the energies, forces and stresses, and our own optimiser moves the atoms and the cell, with the stress corrected for the finite cutoff.", "caveats": ["Holding 4f in the core can leave false steps in formation energy against La and Lu, which keep it in the valence. We haven't measured them in rev-vdW-DF2. A frozen 4f shell overstates the lanthanides' contraction. In our r²SCAN tests against measured cells, insulators' volumes were typically 2% too large with Pr or Nd and 1 to 2% too small with Dy to Tm, against 0.5% too large with Y, La or Lu.", "Our PAW files hold the 4f electrons of Tm in the core, as those of a trivalent ion, so its 4f moments and levels are left out unless a method treats that shell by name."]}, "notes": ["Tm is calculated as trivalent, with its 4f electrons held in the core, so their moment and levels are left out.", "Holding 4f in the core can leave false steps in formation energy against La and Lu, which keep it in the valence. We haven't measured them in rev-vdW-DF2. A frozen 4f shell overstates the lanthanides' contraction. In our r²SCAN tests against measured cells, insulators' volumes were typically 2% too large with Pr or Nd and 1 to 2% too small with Dy to Tm, against 0.5% too large with Y, La or Lu."], "values": {"volume_Å3_per_atom": 10.56, "density_g_per_cm3": 8.39, "formation_energy_eV_per_atom": -0.561, "band_gap_eV": 0.0, "magnetic_order_without_4f_moments": "none"}, "structure": {"cell": {"a": 3.479, "c": 10.467}, "sites": [["Tm", "2a", 0, 0, 0], ["Ni", "4d", 0, 0.5, 0.25], ["B", "4e", 0, 0, 0.3579], ["C", "2b", 0, 0, 0.5]], "relaxed_in": "rev-vdW-DF2", "starting_structure": "a calculated one from the Materials Project", "before_relaxation": {"space_group": "I4/mmm", "cell": {"a": 3.493, "c": 10.482}, "sites": [["Tm", "2a", 0, 0, 0], ["Ni", "4d", 0, 0.5, 0.25], ["B", "4e", 0, 0, 0.358], ["C", "2b", 0, 0, 0.5]]}}, "notes_on_the_results": {"notes": ["Relaxed TmNi₂B₂C: space group I4/mmm, 6 atoms in the primitive cell, 10.56 Å³ per atom, 8.39 g/cm³", "Neighbours: Tm has 4 C at 2.46 Å, 8 B at 2.87 Å, 8 Ni at 3.14 Å and 4 Tm at 3.48 Å. Ni has 4 B at 2.07 Å, 4 Ni at 2.46 Å and 4 Tm at 3.14 Å [NiB₄ tetrahedron, angles 107 to 114°]. B has 1 C at 1.49 Å and 4 Ni at 2.07 Å. C has 2 B at 1.49 Å (180° apart) and 4 Tm at 2.46 Å.", "Formation energy: −0.561 eV per atom, from hcp Tm (space group P6_3/mmc), ferromagnetic fcc Ni (space group Fm-3m), α-rhombohedral B (space group R-3m) and graphite (space group P6_3/mmc).", "Magnetism: no moments. No lower state came from starting with parallel or opposed spins. Tm's 4f moment is left out, since its 4f electrons are held in the core.", "Band gap (rev-vdW-DF2): none, so it is a metal. The density of states at the Fermi level, averaged over about 0.1 eV, is 0.58 per eV per atom."]}, "run_times": {"this_calculation": ["VASP, rev-vdW-DF2 single point, 12 runs: from 30 s (6 atoms, 72 k-points, spin-polarised, light settings) to 3.6 min (12 atoms, 200 k-points, spin-polarised, light settings) on 16 vCPUs, summing to 17 min.", "The learned potential PET-OMat, finite-difference Hessian to precondition DFT's relaxation, 2 runs (6 atoms): 8 to 9 s each on 4 vCPUs (AMD EPYC).", "VASP, rev-vdW-DF2 relaxation, 2 runs (6 atoms): 1.8 min (288 k-points, 4 steps) and 2.5 min (800 k-points, 3 steps) on 16 vCPUs (AMD EPYC).", "VASP, rev-vdW-DF2 single point with band energies (6 atoms, 800 k-points, bands at 172 k-points): 66 s on 16 vCPUs (AMD EPYC).", "Together these used 5.9 vCPU-hours."]}}